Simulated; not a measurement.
{"formula": "AgMnInTe3", "space_group": "Cm", "property": "surface energy and band edges", "of": {"face": "(0 0 1)", "terminations": ["half a plane of Ag, with Te at 0.58 Å beneath it as cut", "half a plane of Ag, with Te at 1.46 Å beneath it as cut"]}, "method": {"name": "r²SCAN+rVV10 on a slab", "program": "dft"}, "notes": ["The cut leaves half of one plane on each side, and a face that ends in a whole plane can have very different values.", "The cut breaks 5.9 Ag–Te (2.76 to 2.79 Å) and 3.0 In–Te (2.80 Å) bonds per nm², for the two new faces together.", "The slab's two sides differ, so its energy and stress are their means, and any pair of numbers is in the order of the terminations.", "The slab is bare and stoichiometric. A learned potential (PET-OMat) chose its cut.", "The values leave out spin–orbit coupling.", "The remaining notes are on the crystal's structure and ground state.", "Without a U, the gap in r²SCAN+rVV10 of a compound with moments on an open d shell can be several times too narrow.", "r²SCAN+rVV10 can choose the wrong magnetic order, or give one to a crystal that really has none."], "caution": "Some of these results are doubtful; see the notes after them.", "structure": {"cell": {"a": 14.939, "b": 4.511, "c": 6.404, "beta": 115.21}, "sites": [["Ag", "2a", 0, 0, 0], ["Mn", "2a", 0.3362, 0, 0.3369], ["In", "2a", 0.6657, 0, 0.6827], ["Te", "2a", 0.17, 0, 0.4168], ["Te", "2a", 0.4946, 0, 0.7472], ["Te", "2a", 0.8357, 0, 0.1008]], "relaxed_in": "r²SCAN+rVV10", "starting_structure": "a calculated one, made by putting other elements into a structure from the Materials Project or the Crystallography Open Database and relaxing it with the learned potential PET-OMat", "slab": {"atoms": 36, "thickness_A": 17.4, "surface_cell": {"a": 7.8, "b": 9.02, "gamma": 106.8}}}, "values": {"mean_surface_energy_J_per_m2": null, "ionisation_energy_eV": null, "electron_affinity_eV": null}, "ground_state": {"method": "r²SCAN+rVV10", "program": "dft", "energy_above_hull_meV_per_atom": 21, "magnetic_order": "antiferromagnetic"}, "notes_on_the_results": {"notes": ["As cut, the slab has an electric field inside, from a polar cut or from charge that passes between its sides, and it wasn't relaxed. Another termination of this face needn't have one. Such a field tilts a slab's levels, and makes its energy depend on its thickness. So its figures are unreliable, and none is given as a value."], "on_the_method": {"known_error": "None applies, since it gives no value."}}, "run_times": {"this_property": ["The learned potential PET-OMat, first guess at the structure, which DFT may not use (12 atoms): 10 s on 4 vCPUs (AMD EPYC).", "The learned potential PET-OMat, screening and relaxations of candidate slabs, 5 runs (at most 96 atoms): from 45 s (1 face) to 6.8 min (15 faces) on 16 vCPUs, summing to 12 min.", "r²SCAN+rVV10 relaxation in a fixed cell, 2 runs (4 k-points, spin-polarised, cell with vacuum): 2.3 min (60 atoms, 6 steps) and 8.9 min (96 atoms, 7 steps) on 16 vCPUs (AMD EPYC).", "r²SCAN+rVV10 single point, 30 runs (spin-polarised): from 15 s (12 atoms, 80 k-points) to 13 min (72 atoms, 36 k-points, cell with vacuum) on 16 vCPUs, summing to 87 min.", "r²SCAN+rVV10 single point with band energies, 3 runs (spin-polarised): from 10 s (12 atoms, 24 k-points, bands at 1 k-point) to 12 min (96 atoms, 10 k-points, bands at 11 k-points, cell with vacuum) on 16 vCPUs (AMD EPYC), summing to 13 min.", "HSE06 single point with band energies (12 atoms, 24 k-points, bands at 3 k-points, spin-polarised): 64 s on 16 vCPUs (AMD EPYC).", "PBEsol+U single point (12 atoms, 8 k-points, spin-polarised): 11 s on 4 vCPUs (AMD EPYC).", "HSE06 single point (12 atoms, 24 k-points, spin-polarised): 8.5 min on 16 vCPUs (AMD EPYC).", "HSE06 single point (60 atoms, 3 k-points, spin-polarised, cell with vacuum): 8.8 min on 16 vCPUs (AMD EPYC).", "Together these used 37 vCPU-hours.", "These runs were for 9 cuts of its faces together."]}}